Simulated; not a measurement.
{"formula": "La2MgPtO6", "space_group": "P2_1/c", "property": "point defect", "of": {"defect": "O vacancy", "site": ["O", "4e", 0.3372, 0.2129, 0.0446]}, "method": {"name": "DD-RSH-CAM supercell at one k-point, with the atoms held where r²SCAN left them after a search in PBEsol, and corrected for its size", "program": "VASP 6.6.1, with our DFT code for the band gap and the permittivities, and pydefect 0.10.1 for the correction", "known_error": "Seven anion vacancies' levels were 0.2 eV from measured ones on average."}, "notes": ["The remaining notes are on the crystal's structure and ground state.", "In our tests on compounds of Rh, Ir, Pd, Pt or Au with oxygen or a halogen, the gap in r²SCAN was typically 30 to 50% narrower than HSE06's, which may itself be too wide."], "caution": "Some of these results are doubtful; see the notes after them.", "values": {"host_band_gap_eV": 5.04, "stable_charges": [2, 1, 0], "further_charges_may_be_stable": true, "transition_levels": [{"charges": "+2/+1", "above_valence_band_eV": 0.89, "below_conduction_band_eV": 4.15}, {"charges": "+1/0", "above_valence_band_eV": 1.88, "below_conduction_band_eV": 3.17}]}, "structure": {"cell": {"a": 5.589, "b": 5.642, "c": 9.692, "beta": 125.23}, "sites": [["La", "4e", 0.2589, 0.0414, 0.7498], ["Mg", "2a", 0, 0, 0], ["Pt", "2d", 0.5, 0, 0.5], ["O", "4e", 0.1695, 0.0187, 0.2519], ["O", "4e", 0.2567, 0.7087, 0.0443], ["O", "4e", 0.3372, 0.2129, 0.0446]], "relaxed_in": "r²SCAN", "starting_structure": "a calculated one from the Open Quantum Materials Database"}, "ground_state": {"method": "r²SCAN", "program": "our DFT code", "energy_above_hull_meV_per_atom": 0, "magnetic_order": "none"}, "notes_on_the_results": {"notes": ["Charges from +2 to 0 were calculated, in a supercell of 80 atoms whose images lie 11.2 Å apart. There, at one mean-value k-point, away from Γ, VASP relaxed eight defect structures with PBEsol, and then, with r²SCAN, the best at each charge that the defect held. A relaxation stops, often at its first step in the second functional, once it is predicted to gain under 4 meV more in the first or 8 meV in the second, and that gain is counted. One that runs out of steps may have up to 50 meV left. The size correction (after Kumagai and Oba) uses a static permittivity of 18.6 to 19.2 by axis. Of three sites it is on the one that is lowest at a charge of +2, by 0.02 and 0.05 eV in PBEsol. Its other charges were started only there, and on another site its levels may differ.", "VASP then ran DD-RSH-CAM on three of the defect's structures and on the perfect cell, with the atoms held. Those are the states that were stable in r²SCAN or might become so, and the hybrid hasn't tested any other charge. The valence-band top is the perfect cell's highest level, moved by r²SCAN's step from its k-point to the true top, and the gap of 5.0 eV is DD-RSH-CAM's by our DFT code. These values leave out spin–orbit coupling, which narrows the ground state's gap by 0.09 eV. DD-RSH-CAM's share of exact exchange falls from 100% at short range to 20% at long range, which is the inverse of the crystal's electronic permittivity, and is half way between at 0.3 Å. Where a band edge is made of d levels whose shell isn't full, DD-RSH-CAM's gap can be far too wide: by 1 to 3 eV in the monoxides from MnO to NiO (Liu et al., 2020, J. Phys.: Condens. Matter 32, 015502). In our tests it is 0.7 eV too wide in TiO₂, whose shell is empty, and in LiCoO₂, whose cobalt has no moment, it is 6.5 eV where HSE06 gives 4.2.", "As the Fermi level rises through the gap, the defect's charge goes from +2 to +1, then 0. (+2/+1) lies 0.89 eV above the valence-band top and 4.15 eV below the conduction-band bottom. (+1/0) lies 1.88 eV above the valence-band top and 3.17 eV below the conduction-band bottom. No negative state was found to be stable in the gap.", "Counting from the valence-band top, the study from r²SCAN's energies, in HSE06's gap of 3.9 eV, has (+2/+1) at 0.46 eV; (+1/0) at 1.15 eV. That puts (+2/+1) 3.44 eV and (+1/0) 2.75 eV below HSE06's conduction-band bottom.", "At a charge of +2, its nearest Pt (at first 2.02 Å away) moves by under 0.05 Å on average, its nearest Mg (at first 2.06 Å away) moves about 0.15 Å outwards, and its nearest La (at first 2.44 Å away) moves about 0.15 Å outwards. At a charge of +1, with one unpaired electron and 88% of the atoms' spin on one Pt and one O, its nearest Pt (at first 2.02 Å away) moves about 0.1 Å inwards, its nearest Mg (at first 2.06 Å away) moves about 0.15 Å outwards, and its nearest La (at first 2.44 Å away) moves about 0.1 Å outwards. At a charge of 0, its nearest Pt (at first 2.02 Å away) moves about 0.35 Å inwards, its nearest Mg (at first 2.06 Å away) moves about 0.15 Å outwards, and its nearest La (at first 2.44 Å away) moves by under 0.05 Å on average.", "At a charge of +2, DD-RSH-CAM leaves a force of 1.8 eV/Å, net of any in the perfect cell, on an atom, so that state might gain up to some tenths of an eV by relaxing.", "No run was made at a negative charge, since the search stops where PBEsol shows no level of the defect's own for more electrons, so such a state isn't ruled out.", "In the study in r²SCAN, the last hole at a charge of +2 is bound hardly more deeply, if at all, than one that traps itself in the perfect crystal, which gains 0.34 eV with its self-interaction avoided. So it may belong or pass to the host, and that charge may not be stable."]}, "run_times": {"this_property": ["Our DFT code, r²SCAN DFPT permittivity and Born charges with their ground state (20 atoms, 75 k-points, further k-points of its own for the field's response): 23 s on 16 vCPUs (AMD EPYC).", "Our DFT code, RPA@r²SCAN dielectric matrix at one q-point with its ground state (20 atoms, 2 k-points, 1,041 empty bands, 150 eV screening cutoff): 24 s on 16 vCPUs (AMD EPYC).", "Our DFT code, DD-RSH-CAM single point (20 atoms, 32 k-points): 89 s on 16 vCPUs (AMD EPYC).", "Our DFT code, DD-RSH-CAM's screened stand-in single point with band energies (20 atoms, 32 k-points, bands at 1 k-point): 1.8 min on 16 vCPUs (AMD EPYC).", "Our DFT code, r²SCAN single point (20 atoms, 36 k-points): 13 s on 4 vCPUs (AMD EPYC).", "Our DFT code, HSE06 single point with band energies (20 atoms, 32 k-points, bands at 1 k-point): 1.9 min on 16 vCPUs (AMD EPYC).", "Our DFT code, r²SCAN single point with band energies (20 atoms, 72 k-points, bands at 4 k-points): 22 s on 4 vCPUs (AMD EPYC).", "Our DFT code, r²SCAN DFPT Γ-point phonons, permittivity and Born charges with their ground state (20 atoms, 75 k-points, further k-points of its own for the field's response): 63 s on 16 vCPUs (AMD EPYC).", "pydefect, finite-size charge corrections, 10 runs: 2 s each on 4 vCPUs, summing to 20 s.", "Its runs, timed or not, include those on the perfect crystal, and the semilocal search for the defect's structures."]}}